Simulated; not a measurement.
{"formula": "Pu2NSCl2", "space_group": "Pmc2_1", "property": "band gap", "method": {"name": "HSE06, without phonons or spin–orbit coupling", "program": "dft", "known_error": "We have no test on such magnets, and in our tests on four magnetic dioxides of actinides HSE06 missed the measured gap by 0.3 eV on average."}, "notes": ["HSE06 with spin–orbit coupling isn't set up here for magnets.", "Spin–orbit coupling, which is left out, splits a partly filled f shell, and may change this gap markedly.", "Coordinates of k are in the reciprocal axes of the conventional cell.", "The remaining notes are on the crystal's structure and ground state.", "A partly filled 5f shell has several states in r²SCAN, and a calculation can end in one that is up to 0.1 eV per atom above the lowest, with another gap and another ranking of the magnetic orders.", "r²SCAN puts the filled 5f levels of plutonium too high and the empty ones too low, so the real gap may be much wider than r²SCAN's, as it was by 1.5 to 2 eV in our tests of three dioxides.", "r²SCAN+rVV10 can choose the wrong magnetic order, or give one to a crystal that really has none."], "caution": "Some of these results are doubtful; see the notes after them.", "values": {"band_gap_eV": 1.15, "gap_type": "direct", "valence_top_at": "Γ", "conduction_bottom_at": "Γ", "least_direct_gap_eV": 1.15, "band_gap_with_spin_orbit_eV": null}, "structure": {"cell": {"a": 3.86, "b": 9.962, "c": 7.045}, "sites": [["Pu", "2a", 0, 0.0708, 0], ["Pu", "2b", 0.5, 0.2429, 0.4047], ["N", "2a", 0, 0.1343, 0.3386], ["S", "2b", 0.5, 0.0721, 0.6999], ["Cl", "2a", 0, 0.4039, 0.5693], ["Cl", "2b", 0.5, 0.2939, 0.0286]], "relaxed_in": "r²SCAN+rVV10", "starting_structure": "a calculated one from the Alexandria database"}, "ground_state": {"method": "r²SCAN+rVV10", "program": "dft", "energy_above_hull_meV_per_atom": 95, "band_gap_eV": 0.1, "band_gap_with_spin_orbit_eV": 0.0, "magnetic_order": "ferromagnetic", "kind_of_order_is_decided_in_this_method": false}, "notes_on_the_results": {"notes": ["Both edges belong to the majority spin.", "The valence bands are as high at the zone-boundary point k = (0, 0.5, 0), to within 0.01 eV.", "HSE06's state is the lower of two that were found with the d or f orbitals filled differently, by 7 meV per atom.", "The remaining notes are on the crystal's structure and ground state.", "The crystal's relaxation moved far from the starting structure.", "The ground state's moments on plutonium are the spins alone, without the orbital moments that spin–orbit coupling brings. The real moments on plutonium, and their order, may be quite different, or they may vanish.", "The magnetic order is undecided, since the lowest states are too close to rank with confidence."]}, "run_times": {"this_property": ["HSE06 single point with band energies, 2 runs (12 atoms, 32 k-points, bands at 1 k-point, spin-polarised): 29 to 52 min each on 16 vCPUs (Intel Xeon).", "PBEsol+U single point, 2 runs (12 atoms, 8 k-points, spin-polarised): 40 s to 2.2 min each on 4 vCPUs (Intel Xeon).", "PBEsol+U search for the lowest filling of the orbitals (12 atoms, 8 k-points, spin-polarised, light settings): 4.7 min on 4 vCPUs (Intel Xeon).", "Together these used 22 vCPU-hours."]}}